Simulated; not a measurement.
{"material": "amorphous SiO₂/largely crystalline HfO₂ with an oxide layer of 75% Mg and 25% W", "family": "dipole layers between amorphous silica and largely crystalline hafnia", "design": {"dopant": "Mg", "codopant": "W", "share": 25}, "added_cations_1e14_per_cm2": {"Mg": 5.44, "W": 1.81}, "method": "Learned potentials made this structure. NEP89 quenched the two films, and PET-MAD relaxed them, and then, with every mass set to 25 u, melted the middle of the stack at 5000 K, held it at 3200 K for 4.5 ps, cooled it to 1400 K in 9 ps and then to 100 K, and relaxed it. r²SCAN at 500 eV (PAW, Γ point, dipole correction) then relaxed it for up to 12 steps, towards 0.12 eV/Å. Atoms tagged 0 stayed where the potentials put them, and those tagged 2 moved as one body. The undoped stacks' and crystalline oxides' values were calculated beforehand in the DFT code, with the same PAW files. A threshold shift is the vacuum step of a blank, which is the same stack with a layer of HfO₂, less this stack's.", "check_against_measurements": "This method missed its check: for six elements, differences between mean shifts were 0.32 V off, where 0.25 was allowed and predicting no change gives 0.44. That supports a large change's direction, and not its size. The other quantities are unchecked. No measured shift was compared for W.", "limits": "There is no silicon channel, gate metal or fixed charge, and the layer was put at the interface by hand. The potentials have no explicit long-range electrostatics. PET-MAD's energies favour large dipoles more than r²SCAN's do, so it probably exaggerates differences between layers. The slab's free faces can set its gap. The melt's height is fixed by an assumed volume for each oxide, which the added thickness mostly repeats.", "note": "This is one small glass. Its step scatters from glass to glass by 0.6 to 1.2 V, depending on the layer, so only the mean of many is a prediction. A state's shares are as the DFT code divides it among the atoms, and another division would give other shares.", "zero_of_the_shifts": "The blank only adds HfO₂ to HfO₂, which should shift nothing, yet its vacuum step lies 0.26 ± 0.05 V from that of the stack with no layer, for an unknown cause. So the zero of these shifts is unsure by about that much, and those from the blank were mostly more negative than the measured ones. This layer's mean shift is negative from the blank and positive from the stack with no layer, so the calculation doesn't show which way it moves a threshold.", "threshold_shift_of_all_cells_V": {"mean": -0.252, "standard_error": 0.067, "cells": 127, "mean_from_the_stack_with_no_layer": 0.016}, "r2SCAN": {"vacuum_step_hafnia_less_silica_eV": -0.888, "slab_gap_eV": 3.339, "highest_filled_state_shares": {"Si": 0.0, "O": 0.95, "Hf": 0.04, "Mg": 0.0, "W": 0.0}, "lowest_empty_state_shares": {"Si": 0.01, "O": 0.41, "Hf": 0.03, "Mg": 0.0, "W": 0.54}, "threshold_shift_V": -0.353, "largest_force_left_eV_per_angstrom": 0.06, "dopants": {"Mg": {"effective_coordination_number": 4.66, "oxygen_bond_angstrom": 2.061, "share_of_its_oxygens_on_Si": 0.32, "share_of_its_oxygens_on_Hf": 0.72}, "W": {"effective_coordination_number": 4.25, "oxygen_bond_angstrom": 1.807, "share_of_its_oxygens_on_Si": 0.33, "share_of_its_oxygens_on_Hf": 0.56}}, "Si_O_Si_bridges": 39, "oxygens_on_one_Si": 18, "O_O_bonds": 0}, "structure_from_the_learned_potentials": {"cell_angstrom": [10.5, 10.5, 29.0], "elements": "Si Si O O O O Si Si O Si Si Si O O Si O O O O O Si Si Si O Si Si O O Si Si O Si O O O O O Si Si O O O O O O O O O O O Si O Si O O O Si O O O Si O O O O O O O O Si Si O O O O O Hf Hf Hf O O O Hf O O O O O Hf O Hf O Hf O O O O Hf O O Hf O Hf Hf Hf O O Hf Hf O Hf O O O O O Hf O O O O O Hf Hf Hf O Hf O Hf O O O O O O Hf O O O O O Hf O Hf Mg O O Mg Mg O O Mg O O O O Mg O O W W Mg O O", "tags": "11101110100010000010101010011111000100001110011001001010010111100110010111211111121212222121212112221222111211222212111221212112221111222222112111111111111111111111", "positions_angstrom": [[1.456, 1.63, 11.346], [8.214, 0.962, 9.333], [1.791, 5.666, 9.675], [2.651, 1.291, 7.357], [0.21, 8.725, 14.767], [6.09, 9.05, 12.075], [3.76, 0.159, 12.521], [8.625, 1.405, 6.248], [7.423, 7.027, 13.013], [2.862, 2.906, 7.288], [1.826, 6.92, 8.64], [10.411, 3.842, 6.198], [3.18, 6.491, 16.163], [6.499, 3.457, 7.521], [7.624, 4.631, 7.565], [4.256, 3.054, 6.366], [7.015, 5.874, 6.741], [8.949, 10.359, 5.825], [5.5, 6.436, 11.446], [7.37, 8.236, 5.699], [9.628, 0.088, 11.772], [3.783, 0.12, 7.395], [2.497, 4.26, 10.062], [3.461, 9.398, 6.364], [6.602, 7.621, 11.644], [7.291, 8.768, 8.906], [8.755, 1.414, 7.891], [6.692, 8.998, 14.794], [6.917, 7.427, 14.602], [7.644, 3.919, 10.434], [8.402, 10.498, 12.763], [5.117, 4.861, 11.518], [2.096, 7.242, 5.494], [6.136, 8.044, 8.016], [7.091, 1.838, 5.762], [9.832, 1.707, 15.314], [9.135, 4.276, 7.111], [0.604, 6.722, 5.982], [6.324, 7.329, 6.552], [3.176, 3.6, 8.746], [3.575, 4.656, 11.181], [0.263, 9.391, 12.01], [7.91, 2.328, 10.124], [7.843, 4.937, 9.129], [9.776, 2.42, 5.616], [7.472, 7.877, 10.28], [1.729, 8.343, 9.506], [1.421, 3.504, 6.781], [3.222, 7.095, 7.817], [8.401, 4.303, 11.805], [3.409, 7.758, 6.339], [8.639, 8.682, 7.946], [4.761, 0.404, 16.6], [4.869, 7.239, 5.83], [3.333, 9.572, 11.357], [10.0, 7.893, 5.717], [8.78, 8.806, 6.298], [1.62, 0.537, 10.133], [7.026, 10.352, 9.154], [6.018, 3.969, 10.566], [10.058, 4.625, 16.235], [5.327, 4.196, 13.002], [1.533, 3.14, 10.761], [5.224, 0.85, 7.17], [3.758, 9.966, 8.856], [10.454, 1.508, 12.079], [2.456, 7.717, 13.505], [0.204, 5.249, 5.361], [0.657, 6.54, 7.599], [2.574, 9.698, 9.939], [5.748, 2.313, 6.649], [9.308, 0.116, 10.199], [6.183, 2.6, 19.898], [5.91, 5.976, 19.978], [7.904, 2.525, 23.634], [9.13, 9.717, 19.356], [7.396, 5.967, 18.364], [4.918, 4.096, 19.53], [4.91, 7.984, 19.514], [8.866, 7.404, 18.153], [4.182, 9.798, 13.804], [2.655, 6.029, 23.627], [10.255, 8.131, 19.542], [10.346, 2.528, 23.576], [1.134, 0.808, 17.791], [7.906, 6.023, 23.628], [2.648, 9.528, 23.631], [10.3, 7.78, 21.62], [9.051, 7.776, 23.206], [8.865, 9.72, 16.714], [6.464, 9.524, 22.106], [0.996, 2.677, 19.869], [9.052, 0.774, 23.208], [0.691, 5.862, 19.457], [7.577, 4.271, 21.817], [3.879, 1.47, 17.508], [8.866, 4.678, 17.367], [3.798, 0.776, 23.206], [5.05, 0.775, 21.622], [7.579, 0.772, 21.82], [2.265, 2.559, 18.253], [5.051, 7.774, 21.619], [3.798, 7.777, 23.203], [3.801, 4.277, 23.208], [9.692, 7.918, 16.394], [3.811, 9.734, 19.347], [0.306, 6.097, 16.243], [1.215, 6.029, 22.1], [6.422, 10.476, 13.445], [8.484, 5.279, 19.808], [6.464, 6.023, 22.105], [7.578, 7.776, 21.818], [5.05, 4.275, 21.623], [10.302, 0.776, 21.62], [1.129, 9.519, 19.999], [10.347, 6.028, 23.573], [1.937, 6.16, 17.774], [6.015, 0.236, 17.669], [6.276, 7.705, 18.078], [2.328, 7.78, 21.812], [2.33, 0.779, 21.815], [3.263, 7.086, 18.893], [6.464, 2.522, 22.106], [4.643, 5.151, 16.189], [1.212, 9.529, 22.101], [5.845, 4.718, 17.759], [5.035, 0.802, 19.463], [10.342, 9.529, 23.576], [1.215, 2.528, 22.103], [2.653, 2.528, 23.632], [9.277, 2.156, 18.599], [5.52, 6.684, 15.01], [3.818, 9.59, 16.486], [3.634, 2.48, 19.75], [5.089, 9.524, 23.574], [9.052, 4.273, 23.204], [5.095, 2.524, 23.58], [5.097, 6.028, 23.579], [7.9, 9.525, 23.639], [2.329, 4.278, 21.817], [0.704, 3.847, 17.283], [9.927, 4.068, 19.239], [10.301, 4.274, 21.618], [9.752, 0.991, 17.009], [9.178, 2.484, 13.713], [2.501, 1.237, 12.519], [3.268, 4.433, 17.997], [2.29, 9.576, 18.136], [10.389, 0.748, 19.718], [9.615, 4.286, 14.709], [7.175, 2.074, 13.734], [3.894, 8.217, 15.02], [5.399, 1.162, 15.251], [8.222, 6.888, 15.402], [10.438, 6.595, 12.856], [0.899, 8.127, 17.714], [7.456, 9.386, 18.289], [4.064, 3.489, 15.251], [6.27, 9.616, 20.019], [0.78, 8.082, 13.223], [5.665, 2.971, 14.338], [8.854, 5.504, 13.268], [5.069, 1.142, 12.402], [6.539, 4.091, 15.334]]}, "structure_after_r2SCAN": {"cell_angstrom": [10.5, 10.5, 29.0], "elements": "Si Si O O O O Si Si O Si Si Si O O Si O O O O O Si Si Si O Si Si O O Si Si O Si O O O O O Si Si O O O O O O O O O O O Si O Si O O O Si O O O Si O O O O O O O O Si Si O O O O O Hf Hf Hf O O O Hf O O O O O Hf O Hf O Hf O O O O Hf O O Hf O Hf Hf Hf O O Hf Hf O Hf O O O O O Hf O O O O O Hf Hf Hf O Hf O Hf O O O O O O Hf O O O O O Hf O Hf Mg O O Mg Mg O O Mg O O O O Mg O O W W Mg O O", "tags": "11101110100010000010101010011111000100001110011001001010010111100110010111211111121212222121212112221222111211222212111221212112221111222222112111111111111111111111", "positions_angstrom": [[1.372, 1.66, 11.265], [8.205, 0.96, 9.322], [1.8, 5.683, 9.679], [2.651, 1.291, 7.357], [0.35, 8.824, 14.64], [5.953, 9.09, 11.93], [3.664, 0.22, 12.437], [8.625, 1.405, 6.248], [7.309, 7.081, 12.904], [2.862, 2.906, 7.288], [1.826, 6.92, 8.64], [10.411, 3.842, 6.198], [3.088, 6.607, 15.932], [6.499, 3.457, 7.521], [7.624, 4.631, 7.565], [4.256, 3.054, 6.366], [7.015, 5.874, 6.741], [8.949, 10.359, 5.825], [5.417, 6.481, 11.274], [7.37, 8.236, 5.699], [9.596, 0.079, 11.718], [3.783, 0.12, 7.395], [2.472, 4.259, 10.051], [3.461, 9.398, 6.364], [6.502, 7.664, 11.546], [7.291, 8.768, 8.906], [8.755, 1.414, 7.891], [6.554, 9.065, 14.655], [6.828, 7.503, 14.484], [7.619, 3.907, 10.414], [8.345, 10.395, 12.659], [5.094, 4.9, 11.445], [2.096, 7.242, 5.494], [6.136, 8.044, 8.016], [7.091, 1.838, 5.762], [9.736, 1.905, 15.083], [9.135, 4.276, 7.111], [0.604, 6.722, 5.982], [6.324, 7.329, 6.552], [3.176, 3.6, 8.746], [3.55, 4.604, 11.183], [0.289, 9.442, 11.906], [7.88, 2.32, 10.108], [7.843, 4.937, 9.129], [9.776, 2.42, 5.616], [7.483, 7.884, 10.261], [1.688, 8.366, 9.45], [1.421, 3.504, 6.781], [3.222, 7.095, 7.817], [8.391, 4.267, 11.793], [3.409, 7.758, 6.339], [8.639, 8.682, 7.946], [4.658, 0.521, 16.41], [4.869, 7.239, 5.83], [3.219, 9.598, 11.32], [10.0, 7.893, 5.717], [8.78, 8.806, 6.298], [1.584, 0.59, 10.037], [7.026, 10.352, 9.154], [5.996, 3.985, 10.509], [9.994, 4.818, 16.042], [5.418, 4.352, 12.94], [1.444, 3.178, 10.7], [5.224, 0.85, 7.17], [3.758, 9.966, 8.856], [10.368, 1.532, 11.986], [2.501, 7.673, 13.283], [0.204, 5.249, 5.361], [0.657, 6.54, 7.599], [2.516, 9.728, 9.886], [5.748, 2.313, 6.649], [9.312, 0.107, 10.138], [6.091, 2.809, 19.655], [5.826, 6.191, 19.739], [7.799, 2.736, 23.389], [9.055, 9.953, 19.072], [7.315, 6.173, 18.128], [4.828, 4.294, 19.3], [4.831, 8.187, 19.269], [8.775, 7.63, 17.928], [4.082, 9.872, 13.716], [2.549, 6.24, 23.383], [10.152, 8.35, 19.308], [10.241, 2.739, 23.332], [1.038, 1.003, 17.552], [7.801, 6.234, 23.384], [2.542, 9.74, 23.387], [10.195, 7.991, 21.376], [8.946, 7.988, 22.962], [8.79, 9.906, 16.418], [6.359, 9.736, 21.862], [0.909, 2.874, 19.64], [8.946, 0.985, 22.964], [0.632, 6.041, 19.24], [7.472, 4.482, 21.573], [3.784, 1.626, 17.272], [8.805, 4.896, 17.174], [3.693, 0.987, 22.962], [4.945, 0.986, 21.378], [7.474, 0.983, 21.576], [2.168, 2.73, 18.022], [4.946, 7.985, 21.375], [3.693, 7.988, 22.959], [3.695, 4.488, 22.964], [9.63, 8.113, 16.179], [3.72, 9.941, 19.153], [0.236, 6.287, 16.028], [1.109, 6.24, 21.856], [6.348, 10.528, 13.281], [8.416, 5.553, 19.595], [6.359, 6.234, 21.861], [7.473, 7.987, 21.574], [4.945, 4.486, 21.379], [10.196, 0.987, 21.376], [1.031, 9.725, 19.758], [10.242, 6.24, 23.329], [1.843, 6.345, 17.549], [5.931, 0.403, 17.45], [6.191, 7.903, 17.826], [2.223, 7.991, 21.568], [2.224, 0.99, 21.571], [3.186, 7.297, 18.63], [6.358, 2.733, 21.862], [4.507, 5.225, 16.006], [1.106, 9.74, 21.857], [5.766, 4.908, 17.549], [4.949, 0.999, 19.237], [10.237, 9.74, 23.332], [1.11, 2.739, 21.859], [2.548, 2.74, 23.388], [9.202, 2.381, 18.347], [5.466, 6.718, 14.888], [3.729, 9.699, 16.338], [3.546, 2.671, 19.504], [4.984, 9.736, 23.33], [8.946, 4.484, 22.96], [4.99, 2.736, 23.336], [4.992, 6.24, 23.335], [7.794, 9.736, 23.395], [2.224, 4.489, 21.573], [0.651, 4.052, 17.06], [9.834, 4.291, 19.047], [10.196, 4.485, 21.374], [9.648, 1.184, 16.773], [9.087, 2.734, 13.477], [2.404, 1.288, 12.45], [3.201, 4.607, 17.755], [2.2, 9.749, 17.938], [10.301, 0.967, 19.469], [9.535, 4.464, 14.536], [7.11, 2.109, 13.499], [3.838, 8.291, 14.896], [5.334, 1.233, 15.059], [8.161, 7.018, 15.26], [10.383, 6.697, 12.757], [0.811, 8.305, 17.505], [7.373, 9.573, 18.036], [4.001, 3.565, 15.017], [6.191, 9.813, 19.777], [0.836, 8.123, 13.09], [5.652, 3.021, 14.218], [8.787, 5.645, 13.133], [4.975, 1.177, 12.247], [6.537, 4.037, 15.288]]}, "run_times": ["melt and quench of 2 cells with the learned potential PET-MAD, 64 runs (164 atoms): 1,999 to 5,488 s each on 4 vCPUs (AMD EPYC, Intel Xeon).", "r²SCAN relaxation, 128 runs (164 atoms): 104 to 896 s each on 16 vCPUs (AMD EPYC, Intel Xeon).", "HSE06 single point, 4 runs (164 atoms): 408 to 715 s each on 16 vCPUs (AMD EPYC, Intel Xeon)."]}